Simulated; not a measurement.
{"formula": "La3Pt4Al2", "space_group": "C2/m", "property": "plasma frequency and Fermi velocity", "method": {"name": "r²SCAN", "program": "The DFT code and BoltzTraP2 26.3.1", "known_error": "In our tests on 28 metals, its plasma frequencies missed the measured ones by 13% in the median and were mostly too high, most of all in the magnets Fe and FeSn, at 1.7 and 2.6 times the measured."}, "notes": ["BoltzTraP2 interpolated the bands from 2186 irreducible k-points. The sums over the Fermi surface are at 300 K, without spin–orbit coupling. The plasma frequency is Drude's, unscreened. All electrons are taken to have one mean free path λ, which isn't calculated. Correlations that make electrons heavier are left out."], "structure": {"cell": {"a": 11.645, "b": 4.271, "c": 8.898, "beta": 114.8}, "sites": [["La", "2a", 0, 0, 0], ["La", "4i", 0.3698, 0, 0.297], ["Pt", "4i", 0.0923, 0, 0.4166], ["Pt", "4i", 0.2937, 0, 0.9187], ["Al", "4i", 0.3233, 0, 0.6487]], "relaxed_in": "r²SCAN", "starting_structure": "a calculated one from the Alexandria database"}, "values": {"plasma_frequency_eV": 3.42, "rms_fermi_velocity_1e5_m_per_s": 3.68, "resistivity_times_mean_free_path_1e-16_ohm_m2": 17.2, "lowest_plasma_frequency_eV": 2.87, "highest_plasma_frequency_eV": 3.99, "resistivity_times_mean_free_path_along_best_axis_1e-16_ohm_m2": 13.4, "resistivity_times_mean_free_path_along_worst_axis_1e-16_ohm_m2": 23.6}, "ground_state": {"method": "r²SCAN", "program": "dft", "energy_above_hull_meV_per_atom": 50, "magnetic_order": "none"}, "notes_on_the_results": {"notes": ["The plasma frequency is 3.99 eV along b, 3.29 at 10° from c and 2.87 at 10° from the normal to the bc plane, with a root mean square of 3.42. On their own k-mesh, these sums have 0.74 states per eV and atom at the Fermi level.", "The resistivity times λ is 13.4 × 10⁻¹⁶ Ω m² along b, 17.5 at 12° from the normal to the ab plane and 23.6 at 12° from a, with a harmonic mean of 17.2."]}, "run_times": {"this_property": ["r²SCAN single point with band energies, 8 runs (9 atoms, 240 k-points): from 13 s (bands at 125 k-points) to 30 s (bands at 1,093 k-points) on 16 vCPUs (AMD EPYC), summing to 3.1 min.", "BoltzTraP2, band interpolation and Boltzmann transport, 4 runs (9 atoms, 5 bands): from 3 s (125 irreducible k-points) to 25 s (2,186 irreducible k-points) on 4 vCPUs (AMD EPYC), summing to 36 s.", "Together these used 52 vCPU-minutes."]}}